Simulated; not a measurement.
{"film": "Rh", "face": "Rh(111)", "precursor": "Rh(cod)Cp", "co_reactants": ["CH3CH2I", "H2"], "abbreviations": {"cod": "1,5-cyclooctadiene, C8H12", "CpH": "cyclopentadiene, C5H6", "Cp": "cyclopentadienyl, C5H5"}, "about": "A calculated cycle of thermal atomic layer deposition (ALD), in growth on one face of the film itself, so it says nothing of nucleation on another material. Its values are calculated, and use a measurement only where they say so. The precursor and the process may never have been tried, and volatility wasn't calculated. * marks an adsorbed species, (g) a gas and (s) a solid. Formulas show which atoms are joined, and no multiple bonds.", "caveat": "In rev-vdW-DF2's tests of this slab with Cl, CO and an adatom, a finer k-mesh than the energies' moved an energy of adsorption by up to 0.01 eV (0.6%), a wider cell (where the site was the same) by 0.04 eV (2.1%), and more held layers by 0.06 eV (3.0%), where the percentages are of those energies' mean size. The clean slab has no moment in rev-vdW-DF2, but r²SCAN+rVV10 has a magnetic state that is 3 meV an atom lower, which isn't used.", "series": ["Thermal ALD on Rh(111) with CH3CH2I and then H2, in which the metal's precursor changes", "Thermal ALD on Rh(111) from Rh(cod)Cp, in which the co-reactant changes", "Thermal ALD from Rh(cod)Cp and CH3CH2I and then H2, in which the film or its face changes"], "conditions": "Rh(cod)Cp at 10 Pa for 2 s, then CH3CH2I at 100 Pa for 10 s, then H2 at 100 Pa for 10 s, each followed by 5 s in vacuum.", "method": {"slab": "The slab was cut from the crystal at rev-vdW-DF2's lattice (a = 3.811 Å), and is 6.6 Å thick, with its lowest 50% of atoms held.", "dft": "Plane-wave PAW DFT in our DFT code. Each adsorbed fragment and each step was calculated alone on a slab about 11 to 14 Å wide. Learned potentials proposed poses and paths, and rev-vdW-DF2 gave the structures and the adsorbates' harmonic vibrations. r²SCAN+rVV10, optB88-vdW and RPBE are single points on those. optB88-vdW is close kin to rev-vdW-DF2, so their agreement shows little. RPBE has no dispersion, and can leave a molecule unbound on those structures, which acts as a false barrier to its landing, so its kinetics means little for bulky precursors.", "network": "The steps were listed by rule: the loss of each ligand, the scissions of small fragments, chosen transfers of H and of ligands, and the ways to volatile products. A step outside that list may be faster. A metal complex or silane that any of our cycles doses is taken only in the pose in which it lands, even where a step makes it on the face. Some have a form that is lower by 0.2 to about 2 eV, so such a step can be far too slow. A larger ligand breaks down only by the one or two routes that a rough search with the learned potential PET-MAD found easiest, and takes H in one order. That choice matters: for one Ru precursor, adding other cycles' carbon fragments cut the growth 7 to 600 times, and the precursor's own deposition thousands of times.", "rates": "Harmonic transition-state theory, on the adsorbates' own modes less a saddle's lowest, with those under 50 cm⁻¹ raised to that, and ideal gases with their full entropy. There's no tunnelling, and equivalent paths count once. Diffusion and a molecule's landing in its adsorbed state are assumed to have no barrier. An atom joins or leaves a solid, with no barrier, as a bare adatom. On a flat face a lone one usually lies well above the solid, so the last ligand may leave more easily at a real step or island. A metal atom can also do so with one of the face's O, as at a kink, and in a further run with one halogen. Either can give etching, which may or may not be real. Where DFT's layers of a compound film's own elements, or of Al or Zn, gather into islands, atoms also pass straight between those and the solids, which can speed etching as well as growth, though a step's values are a lone adatom's. Other atoms first have to leave theirs.", "simulation": "Our own mean-field rate equations, with 15 sites a nm² and nothing fitted to measurements, ran from the clean face for up to 100 cycles. Residues can go on building up for thousands, so even a growth that isn't marked as still changing may later fall, or stop. By-products never return, one with a metal, Si or B but no C or H leaves no faster than its vapour pressure in that functional allows (where it isn't also a reactant, and the calculated solids and 100 Pa of O2 can make it up; RPBE's is often many powers of ten above the others', and can give false etching), and the face keeps its structure. In a cycle, residues stay on top and block the face, and a solid that their chemical potentials favour is only noted. The precursor was also run by itself, on the steps that all its cycles on this face share, and once more with its metal's carbides, nitrides, oxides and phosphides free to grow and one atomic layer of the film within reach. Any carbon of its own can also become graphite, with no barrier, in a third such run, and in no other. In those three its own O, and its N except on a nitride, are crowded as its other fragments are. No other solid has a surface of its own, so the model can miss the growth of an oxide that ends a real window. The cycles ended sooner only where they repeated exactly, or were very slow to integrate. Any others are marked as still changing if their deposit varied by over 5% plus 0.005 atoms a nm² in the last 30, unless they swing. A swing's mean can depend on the time steps. Bare foreign adatoms that are under 1e-20 a site name no solid, unless the face also holds islands of them, or bare carbon chains.", "crowding": "A fragment's binding weakens as in DFT's layers of it, or of one with the same two or more atoms other than H, and steeply beyond the densest, which a small cell can make too sharp for a large ligand. Any other, and NH3, is raised by the layer's spreading pressure times its van der Waals footprint, and if it's volatile by at most its binding. Any attraction in DFT's layers is left out, unless single atoms gather into islands. A gas with a calculated vapour pressure counts as volatile above 1e-4 Pa, a sharp switch that can itself start or stop the growth. Only this cycle's own layers lend their curves, so another cycle on this face may crowd the same fragment differently. A molecule that may lie on top of the layer takes almost no room, so one that evaporates slowly can pile up past a layer. A metal complex's saddle is raised as its reactants are, and any other by the mean of its two sides. There are no hydrogen bonds between unlike species, so NH3 and H2O are hindered too much. In 5678 of our rev-vdW-DF2 calculations of a fragment or a saddle in a layer of another, made after this rule was chosen, the mean rise was 0.52 eV, and 0.80 eV by this rule, whose mean error was 0.50 eV (77% of the rises' mean size). 40% of those layers were of O, CO, Cl or F, and 75% on pure metals. A full layer can jam, since a step's products need their whole size in it, which can give a false lack of growth. Growth can be very sensitive to those sizes: making one residue 7% smaller cut one cycle's a hundredfold, and giving fragments that differ only in H their own sizes, in place of one, moved some onsets by over 200 K, in several functionals alike. The model also assumes that H crowds only H, that bare metal atoms crowd only each other, that a co-reactant's own O, N, halogen, Si, B, Al or Zn species crowd only each other (but for O beside a halide or oxide precursor), and that all the rest crowd each other. In DFT's layers those groups do crowd each other. The assumption stands in for a real layer's defects and for reactions on top of it, so the groups' amounts can add up to more than a real face holds. One further run has a single group. Where a layer was calculated in two cells, and its lone fragment binds more strongly in the wider one than in the narrower, that gain counts as part of the crowding here, also for the fragments that take its curve, and so isn't in the printed steps."}, "checks_against_measurements": ["This model missed our pass mark against published processes (70% of each outcome right, and temperatures within 50 K, better than guessing their median and 75% in order). So did an earlier version, whose cases guided its changes. It ran at its own doses, on flat faces, and is fitted to no case, but wasn't built blind to any. Growth counted, self-limited or not, at any temperature that the paper tried, unless one foreign solid stayed favoured. The figures are rev-vdW-DF2's. Its new cases are too few for a pass. Of 6 processes that grew the metal, it grew it in 3, but all of those are just old cases with one more dose. In 6 that grew an oxide or a nitride, it grew no metal, but nothing else either. For 7 precursors, its temperatures of decomposition were a mean 219 K from the published ones (42% of the absolute temperature; +162 K with its sign), or 120 K (23%; +40 K) if their carbon can become graphite, against 85 K for guessing their median. Many of the published ones are only upper bounds, and one is disputed. On the old cases, which are no test of the changes, it grew the metal in 19 of the 24 that did (RPBE in 4, and rev-vdW-DF2 in 2 if every adsorbate crowds every other), and wrongly in 3 of the 11 that didn't. It was off by 78 K (16%; +58 K) in 18 lowest reported temperatures of growth, against 47 K for guessing, and by 267 K (50%; +255 K) in 8 of decomposition, or 126 K (24%; +37 K) with graphite, against 86 K. Temperatures outside 50 to 650 °C count as those ends, and without graphite 9 of the 15 precursors didn't decompose below 650 °C. Most of the processes that grew the metal burn the ligands of Ru, Rh or Ir, and none confirms the model's growth from a chloride, or of a silicide or an aluminide.", "Against the tabulated enthalpies of 26 whole reactions of 12 precursors (halides, carbonyls and RuO₄), for each molecule of precursor, the mean absolute error was 1.57 eV (47% of the mean size) in rev-vdW-DF2, 1.59 (47%) in r²SCAN+rVV10, 1.94 (57%) in optB88-vdW and 1.76 (52%) in RPBE. Every one was too far uphill in every method, so the methods' spread doesn't show this error. VASP repeated three of them in all but RPBE, and was a further 0.05 to 0.36 eV uphill (2% to 13% of the error). In rev-vdW-DF2, 93 differences between them of over 0.3 eV (5.1 on average) were 15% off, and 95% had the right sign. So rev-vdW-DF2 missed our pass mark (0.5 eV and 15%). For 3 that burn two precursors' ligands, the mean absolute error was 5.53 eV (8.9% of the mean size) in rev-vdW-DF2, 4.46 (7.1%) in r²SCAN+rVV10, 5.67 (9.1%) in optB88-vdW and 4.88 (7.8%) in RPBE. So rev-vdW-DF2 missed our pass mark (the same).", "Against 15 barriers of small molecules on Ru, Rh, Ir and NiAl, derived from measurements (three are those of functionals that match molecular beams, one of them RPBE), the mean absolute error was 0.41 eV (46% of the mean size) in rev-vdW-DF2, 0.50 (55%) in r²SCAN+rVV10, 0.35 (39%) in optB88-vdW and 0.16 (18%) in RPBE. On average rev-vdW-DF2 put the 7 from the gas 0.56 eV (77%) too low, the 5 splittings on the surface 0.29 eV (31%) too low and the 3 recombinations 0.28 eV (22%) too high. In rev-vdW-DF2, 29 differences between them of over 0.2 eV (0.87 on average) were 58% off, and 86% had the right sign. So rev-vdW-DF2 missed our pass mark (0.2 eV and 25%, with differences under 50% off and 85% right in sign). RPBE met it. Trends between faces are barely tested. No measured case had a halogen, a precursor or a large ligand, or was on Mo or a silicide.", "Against 9 binding energies of H, O and small molecules on Ru, Rh and Ir, derived from measurements, the mean absolute error was 0.33 eV (29% of the mean size) in rev-vdW-DF2, 0.49 (43%) in r²SCAN+rVV10, 0.33 (29%) in optB88-vdW and 0.29 (25%) in RPBE. In rev-vdW-DF2, all of them were too strong. RPBE's error is mostly that of NH₃ and two alkanes, which it binds too weakly or not at all. In rev-vdW-DF2, 7 differences between them of over 0.2 eV (0.61 on average) were 25% off, and 100% had the right sign. So rev-vdW-DF2 missed our pass mark (0.2 eV and 25%, with differences under 50% off and 85% right in sign). Trends between faces are barely tested. No measured case had a halogen, a precursor or a large ligand, or was on Mo or a compound."], "this_network": {"fragments": 75, "steps": {"with a saddle": 87, "with no saddle on their lowest proposed path": 1, "with an estimated top": 5, "dropped, since a fragment of theirs falls apart by itself": 3}, "layers": 10}, "how_steps_are_given": "Each functional's list is the reaction energy and the barrier (electronic, in eV), and log10 of the rate constant per second at 200, 300 and 400 °C. All are for the bare face, and count from reactants that lie apart, so crowding changes them. A rate is the constant times each reactant's coverage, and a landing's is for one site at its dose's pressure. The bonds and the prefactor are rev-vdW-DF2's, and the prefactor goes with the electronic barrier at 300 °C. The lists of fastest steps rank only scissions, chosen transfers and desorption, and not additions or most other reverse steps, which may be faster.", "cycle": {"simulation": "rev-vdW-DF2's at 350 °C", "outcome": "self-limited growth", "its last cycle's balance for each Rh atom, to two figures, without traces but with side reactions, which an endless supply of gas can make huge": "Rh(cod)Cp(g) + 1.3 CH3CH2I(g) + 17 H2(g) → Rh(s) + 1.6 C2H4(g) + 0.084 I2(g) + 12 CH4(g) + 1.1 HI(g)", "route": "One closed route along that cycle's net flows, for one unit of Rh. Others run beside it, so its net reaction needn't be the balance. On balance this route takes up no CH3CH2I.", "net": {"reaction": "Rh(cod)Cp(g) + 35/2 H2(g) → Rh(s) + 13 CH4(g)", "electronic energy, and free energy at 200, 300 and 400 °C with each gas at 1 bar, in eV": {"rev-vdW-DF2": [-13.93, -9.24, -8.79, -8.28], "r²SCAN+rVV10": [-15.61, -10.92, -10.47, -9.96], "optB88-vdW": [-13.93, -9.23, -8.78, -8.27], "RPBE": [-15.84, -11.15, -10.7, -10.18]}, "agreement": "The functionals agree on the sign at 300 °C, where they differ by up to 1.92 eV, or 20% of its mean size.", "by_other_methods": {"about": "Enthalpy at 298 K, partly from measurement. The gases and the solid's free atoms are in each method, in Gaussians, with rev-vdW-DF2's vibrations. The atoms condense by their elements' measured enthalpies of sublimation (CRC Handbook, 2000), and a compound forms from its elements in rev-vdW-DF2. It has no spin–orbit coupling, whose lowering of a heavy atom would put deposition further downhill. No rate or simulation uses it. Against the tabulated enthalpies of 12 reductions of gaseous halides and oxides by H₂, the mean absolute error was 0.46 eV (20% of the mean size) in ωB97M-V, 0.55 (23%) in ωB97M(2) and 0.35 (15%) in CCSD(T). So ωB97M-V missed our pass mark (0.5 eV and 15%). On the 26 reactions by which the slabs' methods were checked, the mean absolute error was 0.72 eV (21% of the mean size) in ωB97M-V, 0.85 (25%) in ωB97M(2) and 0.32 (9.4%) in CCSD(T). On the 3 that burn ligands, the mean absolute error was 1.68 eV (2.7% of the mean size) in ωB97M-V, 1.68 (2.7%) in ωB97M(2) and 0.32 (2.1%) in CCSD(T) (on the 1 that gave a value). No scored case had Rh or Ir.", "enthalpy_at_25_°C_eV": {"CCSD(T)": -12.31, "ωB97M-V": -13.26, "ωB97M(2)": -12.5}}}, "doses": [{"dose": "Rh(cod)Cp", "sum": "Rh(cod)Cp(g) → Rh(s) + CCHCHCHC* + 2 CCHCHC* + 5 H2(g)", "steps": [{"step": "Rh(cod)Cp(g) → Rh(cod)(Cp)*", "rev-vdW-DF2": [-1.54, 0.0, 3.7, 3.6, 3.6], "r²SCAN+rVV10": [-1.93, 0.0, 3.7, 3.6, 3.6], "optB88-vdW": [-1.51, 0.0, 3.7, 3.6, 3.6], "RPBE": [0.18, 0.18, -3.3, -2.9, -2.5]}, {"step": "Rh(cod)(Cp)* → Rh(cyclo[CCHCHCHCH])(cod)* + H*", "rev-vdW-DF2": [-1.94, 0.51, 8.7, 9.4, 10.0], "r²SCAN+rVV10": [-2.09, 0.53, 8.5, 9.3, 9.8], "optB88-vdW": [-1.91, 0.46, 9.2, 9.8, 10.3], "RPBE": [-1.05, 0.65, 7.2, 8.2, 8.9], "bonds_at_the_saddle": "C–H 1.43 Å", "log10_prefactor": 13.9}, {"step": "Rh(cyclo[CCHCHCHCH])(cod)* → Rh(cod)* + cyclo[CCHCHCHCH]*", "rev-vdW-DF2": [0.57, 0.72, 5.7, 7.0, 7.9], "r²SCAN+rVV10": [0.56, 0.74, 5.5, 6.8, 7.8], "optB88-vdW": [0.55, 0.67, 6.2, 7.4, 8.3], "RPBE": [0.36, 0.54, 7.6, 8.6, 9.2], "bonds_at_the_saddle": "Rh–C 3.29 Å", "log10_prefactor": 13.3}, {"step": "Rh(cod)* → Rh(cyclo[CH2CH2CHCHCH2CHCHCH])* + H*", "rev-vdW-DF2": [0.12, 0.98, 3.3, 4.9, 6.0], "r²SCAN+rVV10": [0.09, 0.9, 4.1, 5.5, 6.6], "optB88-vdW": [0.18, 1.06, 2.4, 4.2, 5.4], "RPBE": [0.2, 1.36, -0.8, 1.5, 3.2], "bonds_at_the_saddle": "C–H 1.18 Å", "log10_prefactor": 13.5}, {"step": "Rh(cyclo[CH2CH2CHCHCH2CHCHCH])* → Rh* + cyclo[CH2CH2CHCHCH2CHCHCH]*", "note": "Its top is the highest of several saddles.", "rev-vdW-DF2": [0.19, 1.14, 1.4, 3.3, 4.5], "r²SCAN+rVV10": [-0.02, 1.01, 2.8, 4.4, 5.5], "optB88-vdW": [0.3, 1.21, 0.6, 2.6, 4.0], "RPBE": [1.02, 1.96, -7.3, -4.0, -1.6], "bonds_at_the_saddle": "Rh–C 2.02 Å", "log10_prefactor": 13.3}, {"step": "cyclo[CH2CH2CHCHCH2CHCHCH]* → cyclo[CH2CHCHCHCH2CHCHCH]* + H*", "rev-vdW-DF2": [-0.43, 0.4, 9.9, 10.5, 10.9], "r²SCAN+rVV10": [-0.5, 0.38, 10.1, 10.6, 11.0], "optB88-vdW": [-0.34, 0.5, 8.9, 9.6, 10.2], "RPBE": [-0.25, 0.55, 8.4, 9.2, 9.8], "bonds_at_the_saddle": "C–H 1.48 Å", "log10_prefactor": 14.0}, {"step": "cyclo[CH2CHCHCHCH2CHCHCH]* → cyclo[CCHCH2CHCHCHCH2CH]* + H*", "rev-vdW-DF2": [0.06, 0.55, 8.6, 9.4, 10.0], "r²SCAN+rVV10": [0.03, 0.55, 8.5, 9.3, 9.9], "optB88-vdW": [0.13, 0.62, 7.8, 8.7, 9.4], "RPBE": [0.11, 0.61, 7.9, 8.8, 9.5], "bonds_at_the_saddle": "C–H 1.62 Å", "log10_prefactor": 14.2}, {"step": "cyclo[CCHCH2CHCHCHCH2CH]* → cyclo[CCCH2CHCHCHCH2CH]* + H*", "rev-vdW-DF2": [-0.12, 0.45, 9.4, 10.1, 10.5], "r²SCAN+rVV10": [-0.14, 0.46, 9.3, 10.0, 10.4], "optB88-vdW": [-0.06, 0.51, 8.8, 9.5, 10.1], "RPBE": [-0.08, 0.5, 8.9, 9.6, 10.1], "bonds_at_the_saddle": "C–H 1.57 Å", "log10_prefactor": 14.0}, {"step": "cyclo[CCCH2CHCHCHCH2CH]* → cyclo[CCCH2CHCHCCH2CH]* + H*", "rev-vdW-DF2": [-0.08, 0.58, 8.2, 9.0, 9.6], "r²SCAN+rVV10": [-0.11, 0.59, 8.0, 8.9, 9.5], "optB88-vdW": [0.08, 0.73, 6.6, 7.7, 8.5], "RPBE": [0.13, 0.79, 6.0, 7.2, 8.1], "bonds_at_the_saddle": "C–H 1.52 Å", "log10_prefactor": 14.1}, {"step": "cyclo[CCCH2CHCHCCH2CH]* → cyclo[CCCH2CHCHCCHCH]* + H*", "rev-vdW-DF2": [-0.29, 0.53, 9.0, 9.7, 10.3], "r²SCAN+rVV10": [-0.36, 0.49, 9.4, 10.1, 10.6], "optB88-vdW": [-0.18, 0.66, 7.6, 8.6, 9.3], "RPBE": [-0.19, 0.64, 7.9, 8.8, 9.5], "bonds_at_the_saddle": "C–H 1.49 Å", "log10_prefactor": 14.4}, {"step": "cyclo[CCCH2CHCHCCHCH]* → cyclo[CCCHCHCCHCHCH]* + H*", "rev-vdW-DF2": [-0.32, 0.69, 7.0, 8.1, 8.8], "r²SCAN+rVV10": [-0.42, 0.64, 7.4, 8.4, 9.2], "optB88-vdW": [-0.28, 0.76, 6.1, 7.4, 8.3], "RPBE": [-0.28, 0.75, 6.2, 7.5, 8.3], "bonds_at_the_saddle": "C–H 1.48 Å", "log10_prefactor": 14.1}, {"step": "cyclo[CCCHCHCCHCHCH]* → CCHCHCHCCHCHC*", "rev-vdW-DF2": [-0.56, 0.98, 3.1, 4.8, 6.1], "r²SCAN+rVV10": [-0.74, 0.96, 3.2, 4.9, 6.2], "optB88-vdW": [-0.52, 1.02, 2.5, 4.4, 5.7], "RPBE": [-0.53, 1.0, 2.8, 4.6, 5.9], "bonds_at_the_saddle": "C–C 1.95 Å", "log10_prefactor": 13.4}, {"step": "CCHCHCHCCHCHC* → CHCHCHC* + CCHCHC*", "rev-vdW-DF2": [0.26, 1.37, -0.4, 2.1, 3.9], "r²SCAN+rVV10": [0.2, 1.45, -1.3, 1.3, 3.2], "optB88-vdW": [0.35, 1.34, -0.1, 2.3, 4.1], "RPBE": [0.24, 1.23, 1.1, 3.3, 4.9], "bonds_at_the_saddle": "C–C 1.98 Å", "log10_prefactor": 14.1}, {"step": "cyclo[CCHCHCHCH]* → CHCHCHCHC*", "rev-vdW-DF2": [-0.57, 0.85, 4.3, 5.8, 6.9], "r²SCAN+rVV10": [-0.67, 0.87, 4.1, 5.6, 6.7], "optB88-vdW": [-0.51, 0.9, 3.8, 5.4, 6.5], "RPBE": [-0.5, 0.89, 3.9, 5.4, 6.6], "bonds_at_the_saddle": "C–C 1.98 Å", "log10_prefactor": 13.3}, {"step": "CHCHCHCHC* → CCHCHCHC* + H*", "rev-vdW-DF2": [-0.23, 0.39, 10.6, 11.1, 11.6], "r²SCAN+rVV10": [-0.3, 0.35, 11.0, 11.5, 11.9], "optB88-vdW": [-0.21, 0.42, 10.2, 10.8, 11.3], "RPBE": [-0.27, 0.37, 10.8, 11.3, 11.7], "bonds_at_the_saddle": "C–H 1.50 Å", "log10_prefactor": 14.5}, {"step": "CHCHCHC* → CCHCHC* + H*", "rev-vdW-DF2": [-0.25, 0.33, 10.8, 11.2, 11.5], "r²SCAN+rVV10": [-0.31, 0.3, 11.0, 11.4, 11.7], "optB88-vdW": [-0.21, 0.38, 10.2, 10.7, 11.1], "RPBE": [-0.23, 0.36, 10.4, 10.9, 11.3], "bonds_at_the_saddle": "C–H 1.57 Å", "log10_prefactor": 14.1}, {"step": "2 H* → H2*, with no saddle by assumption", "times": "5", "note": "Many starts of H2* fell apart as they relaxed on the learned potential PET-MAD, so the simulation lets it split and rejoin with no saddle, beside any path that has one. DFT didn't test that.", "reaction_energy_eV": {"rev-vdW-DF2": 0.57, "r²SCAN+rVV10": 0.62, "optB88-vdW": 0.53, "RPBE": 0.53}}, {"step": "H2* → H2(g)", "times": "5", "rev-vdW-DF2": [9.4, 10.2, 10.7], "r²SCAN+rVV10": [0.65, 0.65, 7.4, 8.6, 9.3], "optB88-vdW": [0.39, 0.39, 10.3, 10.9, 11.3], "RPBE": [0.22, 0.22, 12.0, 12.3, 12.6], "log10_prefactor": 14.3}, {"step": "Rh* → Rh(s)", "reaction_energy_eV": {"rev-vdW-DF2": -1.55, "r²SCAN+rVV10": -1.62, "optB88-vdW": -1.47, "RPBE": -1.36}}]}, {"dose": "H2", "sum": "CCHCHCHC* + 2 CCHCHC* + 45/2 H2(g) → 13 CH4(g)", "steps": [{"step": "H2(g) → H2*", "times": "45/2", "rev-vdW-DF2": [0.0, 5.8, 5.7, 5.7], "r²SCAN+rVV10": [-0.65, 0.0, 5.8, 5.7, 5.7], "optB88-vdW": [-0.39, 0.0, 5.8, 5.7, 5.7], "RPBE": [-0.22, 0.0, 5.8, 5.7, 5.7]}, {"step": "H2* → 2 H*", "times": "45/2", "rev-vdW-DF2": [-0.57, 0.02, 13.0, 13.1, 13.1], "r²SCAN+rVV10": [-0.62, 0.01, 13.0, 13.1, 13.1], "optB88-vdW": [-0.53, 0.04, 13.0, 13.1, 13.1], "RPBE": [-0.53, 0.03, 13.0, 13.1, 13.1], "bonds_at_the_saddle": "H–H 1.17 Å", "log10_prefactor": 13.3}, {"step": "CCHCHCHC* + H* → CHCHCHCHC*", "rev-vdW-DF2": [0.23, 0.62, 6.4, 7.6, 8.4], "r²SCAN+rVV10": [0.3, 0.65, 6.1, 7.3, 8.2], "optB88-vdW": [0.21, 0.63, 6.3, 7.5, 8.3], "RPBE": [0.27, 0.64, 6.2, 7.4, 8.3], "bonds_at_the_saddle": "C–H 1.50 Å", "log10_prefactor": 13.0}, {"step": "CHCHCHCHC* → CHCHCHC* + CH*", "rev-vdW-DF2": [0.06, 1.15, 1.6, 3.7, 5.1], "r²SCAN+rVV10": [-0.03, 1.19, 1.2, 3.3, 4.8], "optB88-vdW": [0.15, 1.14, 1.7, 3.7, 5.2], "RPBE": [0.12, 1.09, 2.3, 4.2, 5.6], "bonds_at_the_saddle": "C–C 1.96 Å", "log10_prefactor": 13.8}, {"step": "CCHCHC* + H* → CHCHCHC*", "times": "2", "rev-vdW-DF2": [0.25, 0.58, 7.1, 8.2, 9.0], "r²SCAN+rVV10": [0.31, 0.62, 6.7, 7.8, 8.7], "optB88-vdW": [0.21, 0.58, 7.0, 8.1, 8.9], "RPBE": [0.23, 0.59, 7.0, 8.1, 8.9], "bonds_at_the_saddle": "C–H 1.57 Å", "log10_prefactor": 13.3}, {"step": "CHCHCHC* → CHCHC* + CH*", "times": "3", "rev-vdW-DF2": [0.0, 0.92, 3.6, 5.3, 6.4], "r²SCAN+rVV10": [-0.09, 0.96, 3.2, 4.9, 6.1], "optB88-vdW": [0.0, 0.94, 3.4, 5.1, 6.3], "RPBE": [-0.01, 0.94, 3.5, 5.1, 6.3], "bonds_at_the_saddle": "C–C 1.94 Å", "log10_prefactor": 13.4}, {"step": "CHCHC* → CHC* + CH*", "times": "3", "rev-vdW-DF2": [-0.07, 1.14, 2.0, 4.1, 5.5], "r²SCAN+rVV10": [-0.16, 1.19, 1.5, 3.6, 5.1], "optB88-vdW": [0.0, 1.17, 1.7, 3.8, 5.2], "RPBE": [-0.01, 1.18, 1.6, 3.7, 5.2], "bonds_at_the_saddle": "C–C 2.00 Å", "log10_prefactor": 14.1}, {"step": "CHC* + H* → C2H2*", "times": "3", "rev-vdW-DF2": [-0.27, 0.7, 6.0, 7.3, 8.3], "r²SCAN+rVV10": [-0.17, 0.75, 5.4, 6.8, 7.8], "optB88-vdW": [-0.4, 0.7, 6.0, 7.3, 8.3], "RPBE": [-0.39, 0.7, 6.0, 7.3, 8.2], "bonds_at_the_saddle": "C–H 1.61 Å", "log10_prefactor": 13.5}, {"step": "C2H2* → 2 CH*", "times": "3", "rev-vdW-DF2": [-0.46, 0.68, 6.0, 7.1, 8.0], "r²SCAN+rVV10": [-0.57, 0.65, 6.3, 7.4, 8.2], "optB88-vdW": [-0.4, 0.73, 5.4, 6.7, 7.6], "RPBE": [-0.4, 0.72, 5.5, 6.8, 7.7], "bonds_at_the_saddle": "C–C 2.31 Å", "log10_prefactor": 13.1}, {"step": "CH* + H* → CH2*", "times": "13", "rev-vdW-DF2": [0.59, 0.64, 6.3, 7.5, 8.4], "r²SCAN+rVV10": [0.65, 0.69, 5.7, 7.1, 8.0], "optB88-vdW": [0.56, 0.64, 6.3, 7.6, 8.4], "RPBE": [0.55, 0.62, 6.6, 7.8, 8.6], "bonds_at_the_saddle": "C–H 1.44 Å", "log10_prefactor": 13.2}, {"step": "CH2* + H* → CH3*", "times": "13", "rev-vdW-DF2": [0.18, 0.59, 6.7, 7.9, 8.7], "r²SCAN+rVV10": [0.23, 0.64, 6.1, 7.4, 8.3], "optB88-vdW": [0.12, 0.58, 6.8, 7.9, 8.8], "RPBE": [0.14, 0.58, 6.8, 7.9, 8.8], "bonds_at_the_saddle": "C–H 1.58 Å", "log10_prefactor": 13.1}, {"step": "CH3* + H* → CH4*", "times": "13", "rev-vdW-DF2": [0.05, 0.67, 6.7, 8.0, 9.0], "r²SCAN+rVV10": [0.22, 0.79, 5.3, 6.9, 8.1], "optB88-vdW": [-0.15, 0.57, 7.7, 8.9, 9.8], "RPBE": [0.44, 9.0, 10.0, 10.7], "bonds_at_the_saddle": "C–H 1.55 Å", "log10_prefactor": 13.9}, {"step": "CH4* → CH4(g)", "times": "13", "rev-vdW-DF2": [0.14, 0.14, 11.2, 11.3, 11.3], "r²SCAN+rVV10": [0.21, 0.21, 10.6, 10.8, 10.9], "optB88-vdW": [0.19, 0.19, 10.8, 10.9, 11.0], "RPBE": [-0.11, 0.0, 13.0, 13.1, 13.1], "log10_prefactor": 12.6}]}]}, "competing_reactions": {"fastest_steps_of_each_reactant_and_ligand": {"Rh(cod)(Cp)*": [{"step": "Rh(cod)(Cp)* → Rh(cyclo[CCHCHCHCH])(cod)* + H*", "values": "as above"}, {"step": "Rh(cod)(Cp)* → Rh(cod)* + (Cp)*", "note": "Its top isn't a converged saddle, but is held where a learned potential's was.", "rev-vdW-DF2": [-2.05, 7.8, 8.6, 9.2], "r²SCAN+rVV10": [-2.19, 0.5, 7.6, 8.4, 9.0], "optB88-vdW": [-2.1, 0.4, 8.7, 9.3, 9.8], "RPBE": [-1.43, 0.6, 6.5, 7.5, 8.2], "log10_prefactor": 12.8}, {"step": "Rh(cod)(Cp)* → Rh(cyclo[CH2CH2CHCHCH2CHCHCH])(Cp)* + H*", "rev-vdW-DF2": [-1.56, 0.83, 5.7, 7.0, 8.0], "r²SCAN+rVV10": [-1.82, 0.88, 5.2, 6.6, 7.6], "optB88-vdW": [-1.47, 0.77, 6.3, 7.5, 8.4], "RPBE": [-0.27, 0.9, 5.0, 6.4, 7.5], "bonds_at_the_saddle": "C–H 1.56 Å", "log10_prefactor": 14.3}, {"step": "Rh(cod)(Cp)* → Rh(cod)Cp(g)", "rev-vdW-DF2": [1.54, 1.54, 1.6, 4.4, 6.3], "r²SCAN+rVV10": [1.93, 1.93, -2.5, 1.0, 3.5], "optB88-vdW": [1.51, 1.51, 2.0, 4.8, 6.6], "RPBE": [-0.18, 0.0, 13.0, 13.1, 13.1], "log10_prefactor": 18.0}], "CH3CH2I*": [{"step": "CH3CH2I* → C2H4* + H* + I*", "note": "In DFT further bonds parted beyond its top. No minimum was found for CH2CH2I*, whose pieces stand for it.", "rev-vdW-DF2": [-1.58, 0.19, 11.8, 12.0, 12.2], "r²SCAN+rVV10": [-1.86, 0.21, 11.7, 11.9, 12.0], "optB88-vdW": [-1.49, 0.2, 11.7, 11.9, 12.1], "RPBE": [-1.22, 0.26, 11.1, 11.4, 11.6], "bonds_at_the_saddle": "C–H 1.20 Å", "log10_prefactor": 13.7}, {"step": "CH3CH2I* → C2H5* + I*", "rev-vdW-DF2": [-1.21, 0.39, 9.6, 10.2, 10.7], "r²SCAN+rVV10": [-1.4, 0.39, 9.6, 10.2, 10.7], "optB88-vdW": [-1.21, 0.4, 9.5, 10.1, 10.6], "RPBE": [-1.01, 0.54, 8.0, 8.9, 9.5], "bonds_at_the_saddle": "C–I 2.73 Å", "log10_prefactor": 13.6}, {"step": "CH3CH2I* → CH3CH2I(g)", "rev-vdW-DF2": [1.34, 1.34, 2.5, 4.8, 6.5], "r²SCAN+rVV10": [1.57, 1.57, 0.1, 2.8, 4.7], "optB88-vdW": [1.32, 1.32, 2.7, 5.0, 6.6], "RPBE": [0.32, 0.32, 13.0, 13.1, 13.1], "log10_prefactor": 16.6}], "H2*": [{"step": "H2* → 2 H*", "values": "as above"}, {"step": "H2* → H2(g)", "values": "as above"}], "cod*": [{"step": "cod* → cyclo[CH2CH2CHCHCH2CHCHCH]* + H*", "rev-vdW-DF2": [-0.63, 0.23, 11.5, 11.7, 11.9], "r²SCAN+rVV10": [-0.7, 0.22, 11.5, 11.7, 11.9], "optB88-vdW": [-0.54, 0.31, 10.6, 11.0, 11.3], "RPBE": [-0.46, 0.35, 10.1, 10.6, 11.0], "bonds_at_the_saddle": "C–H 1.33 Å", "log10_prefactor": 13.7}, {"step": "cod* → cod(g)", "rev-vdW-DF2": [2.06, 2.06, -3.5, 0.4, 3.1], "r²SCAN+rVV10": [2.57, 2.57, -9.0, -4.1, -0.8], "optB88-vdW": [1.95, 1.95, -2.3, 1.3, 3.9], "RPBE": [-0.06, 0.0, 13.0, 13.1, 13.1], "log10_prefactor": 18.5}], "(Cp)*": [{"step": "(Cp)* → cyclo[CCHCHCHCH]* + H*", "rev-vdW-DF2": [0.69, 1.13, 2.8, 4.7, 6.0], "r²SCAN+rVV10": [0.66, 1.16, 2.6, 4.5, 5.9], "optB88-vdW": [0.74, 1.19, 2.3, 4.2, 5.6], "RPBE": [0.74, 1.19, 2.3, 4.2, 5.6], "bonds_at_the_saddle": "C–H 1.71 Å", "log10_prefactor": 14.7}, {"step": "(Cp)* → CHCHCHCHCH*", "rev-vdW-DF2": [0.36, 1.14, 1.6, 3.6, 5.0], "r²SCAN+rVV10": [0.31, 1.17, 1.3, 3.3, 4.8], "optB88-vdW": [0.44, 1.2, 0.9, 3.0, 4.5], "RPBE": [1.23, 0.6, 2.8, 4.3], "bonds_at_the_saddle": "C–C 1.99 Å", "log10_prefactor": 13.6}]}, "the_precursor_alone": {"about": "One dose and purge of the precursor on the clean face at 400 °C, in rev-vdW-DF2's simulation.", "gases_given_off_less_taken_up_per_nm2": {"H2(g)": 7.0, "Rh(cod)Cp(g)": -1.3}, "left_on_each_nm2": {"CCHCHC*": 4.2, "C*": 0.19}, "one_of_its_routes": "Rh(cod)Cp(g) → Rh(s) + 13/4 CCHCHC* + 21/4 H2(g)", "steps": [{"step": "Rh(cod)Cp(g) → Rh(cod)(Cp)*", "values": "as above"}, {"step": "Rh(cod)(Cp)* → Rh(cyclo[CCHCHCHCH])(cod)* + H*", "values": "as above"}, {"step": "Rh(cyclo[CCHCHCHCH])(cod)* → Rh(cod)* + cyclo[CCHCHCHCH]*", "values": "as above"}, {"step": "Rh(cod)* → Rh(cyclo[CH2CH2CHCHCH2CHCHCH])* + H*", "values": "as above"}, {"step": "Rh(cyclo[CH2CH2CHCHCH2CHCHCH])* → Rh* + cyclo[CH2CH2CHCHCH2CHCHCH]*", "values": "as above"}, {"step": "cyclo[CH2CH2CHCHCH2CHCHCH]* → cyclo[CH2CHCHCHCH2CHCHCH]* + H*", "values": "as above"}, {"step": "cyclo[CH2CHCHCHCH2CHCHCH]* → cyclo[CCHCH2CHCHCHCH2CH]* + H*", "values": "as above"}, {"step": "cyclo[CCHCH2CHCHCHCH2CH]* → cyclo[CCCH2CHCHCHCH2CH]* + H*", "values": "as above"}, {"step": "cyclo[CCCH2CHCHCHCH2CH]* → cyclo[CCCH2CHCHCCH2CH]* + H*", "values": "as above"}, {"step": "cyclo[CCCH2CHCHCCH2CH]* → cyclo[CCCH2CHCHCCHCH]* + H*", "values": "as above"}, {"step": "cyclo[CCCH2CHCHCCHCH]* → cyclo[CCCHCHCCHCHCH]* + H*", "values": "as above"}, {"step": "cyclo[CCCHCHCCHCHCH]* → CCHCHCHCCHCHC*", "values": "as above"}, {"step": "cyclo[CCHCHCHCH]* → CHCHCHCHC*", "values": "as above"}, {"step": "CHCHCHCHC* → CCHCHCHC* + H*", "values": "as above"}, {"step": "CCHCHCHC* → CHCHCHC* + C*", "times": "3/4", "rev-vdW-DF2": [0.58, 1.68, -4.7, -1.6, 0.5], "r²SCAN+rVV10": [0.44, 1.68, -4.7, -1.7, 0.5], "optB88-vdW": [0.71, 1.69, -4.8, -1.8, 0.4], "RPBE": [0.76, 1.72, -5.2, -2.0, 0.2], "bonds_at_the_saddle": "C–C 2.31 Å", "log10_prefactor": 13.1}, {"step": "Rh* → Rh(s)", "values": "as above"}, {"step": "CCHCHCHCCHCHC* → CHCHCHC* + CCHCHC*", "times": "5/4", "values": "as above"}, {"step": "CHCHCHC* → CCHCHC* + H*", "times": "2", "values": "as above"}, {"step": "C* + H* → CH*", "times": "1/2", "rev-vdW-DF2": [-0.28, 0.74, 5.5, 6.9, 7.8], "r²SCAN+rVV10": [-0.17, 0.82, 4.7, 6.2, 7.3], "optB88-vdW": [-0.35, 0.74, 5.5, 6.9, 7.9], "RPBE": [-0.37, 0.73, 5.6, 7.0, 8.0], "bonds_at_the_saddle": "C–H 1.61 Å", "log10_prefactor": 13.4}, {"step": "CH* + C* → CHC*", "times": "1/4", "rev-vdW-DF2": [0.45, 1.33, -1.1, 1.3, 3.1], "r²SCAN+rVV10": [0.57, 1.42, -2.1, 0.5, 2.4], "optB88-vdW": [0.45, 1.31, -1.0, 1.5, 3.2], "RPBE": [0.42, 1.3, -0.8, 1.6, 3.3], "bonds_at_the_saddle": "C–C 2.29 Å", "log10_prefactor": 13.0}, {"step": "CHC* + CH* → CHCHC*", "times": "1/4", "rev-vdW-DF2": [0.07, 1.21, 0.1, 2.3, 3.9], "r²SCAN+rVV10": [0.16, 1.35, -1.4, 1.2, 2.9], "optB88-vdW": [0.0, 1.17, 0.5, 2.7, 4.2], "RPBE": [0.01, 1.19, 0.3, 2.5, 4.1], "bonds_at_the_saddle": "C–C 2.00 Å", "log10_prefactor": 13.0}, {"step": "CCHCHCHC* + CHCHC* → CCHCHCHCCHCHC*", "times": "1/4", "rev-vdW-DF2": [-0.22, 1.1, 1.2, 3.2, 4.7], "r²SCAN+rVV10": [-0.16, 1.21, -0.1, 2.2, 3.8], "optB88-vdW": [-0.2, 1.08, 1.4, 3.4, 4.8], "RPBE": [-0.06, 1.16, 0.5, 2.7, 4.2], "bonds_at_the_saddle": "C–C 2.01 Å", "log10_prefactor": 12.9}, {"step": "2 H* → H2*, with no saddle by assumption", "times": "21/4", "values": "as above"}, {"step": "H2* → H2(g)", "times": "21/4", "values": "as above"}]}, "by_thermodynamics": {"about": "Each reactant's most favourable overall reaction by itself or with the film, whatever its rate, among the calculated solids and this network's gases, by rev-vdW-DF2's free energy at 300 °C.", "Rh(cod)Cp": {"reaction": "Rh(cod)Cp(g) → Rh(s) + 35/4 C(s) + 17/4 CH4(g)", "electronic energy, and free energy at 200, 300 and 400 °C with each gas at 1 bar, in eV": {"rev-vdW-DF2": [-5.31, -7.59, -8.02, -8.43], "r²SCAN+rVV10": [-5.47, -7.75, -8.17, -8.58], "optB88-vdW": [-5.5, -7.78, -8.2, -8.61], "RPBE": [-4.63, -6.91, -7.34, -7.74]}, "agreement": "The functionals agree on the sign at 300 °C, where they differ by up to 0.86 eV, or 11% of its mean size."}, "CH3CH2I": {"reaction": "1/3 Rh(s) + CH3CH2I(g) → 1/3 RhI3(s) + 3/4 C(s) + 5/4 CH4(g)", "electronic energy, and free energy at 200, 300 and 400 °C with each gas at 1 bar, in eV": {"rev-vdW-DF2": [-1.23, -1.23, -1.22, -1.21], "r²SCAN+rVV10": [-1.34, -1.34, -1.33, -1.33], "optB88-vdW": [-1.33, -1.33, -1.32, -1.32], "RPBE": [-0.8, -0.8, -0.79, -0.78]}, "agreement": "The functionals agree on the sign at 300 °C, where they differ by up to 0.54 eV, or 46% of its mean size."}, "H2": "none"}, "decomposition_in_the_gas": {"method": "Single points in Gaussian bases in our DFT code, on PBE0-D3(BJ) structures, for the single steps that a search with the learned potential OrbMol-v2 found likeliest. Saddles have transition-state theory's rates, and bonds that break without one a ceiling, from rejoining at every collision. The rates are for 10 Pa of the vapour in 100 Pa of N2, and are forward ones alone, so less is lost where the products rejoin. Surfaces, chains and routes of several steps aren't counted, and can be far faster. Against 5 measured rates of silanes' and aluminium alkyls' eliminations at high pressure, the rates were off by a mean factor of 18.1 in ωB97M-V, 19.8 in PBE0-D3(BJ) and 86.0 in r²SCAN-D4. As free-energy barriers, in ωB97M-V, 8 differences between them of over 0.2 eV (0.68 on average) were 29% off, and 100% had the right sign. So ωB97M-V missed our pass mark (tenfold, with differences under 50% off and 85% right in sign). No transition metal's rate was checked, nor the slowing at low pressure. These rates aren't in the simulation.", "Rh(cod)Cp": {"fastest_at_400_°C": "Rh(cod)Cp → RhCp + cod", "doubts": ["A cyclic diene can pass its hydrogens to the metal and on to another ligand, or lose them as H2, in several steps, which the total lacks.", "Some of these results are doubtful; see the notes after them."], "log10 of a ceiling on the calculated channels' forward rate per second at 200, 300 and 400 °C": {"ωB97M-V": [-16.3, -9.9, -5.5], "PBE0-D3(BJ)": [-18.6, -11.9, -7.1], "r²SCAN-D4": [-21.1, -14.0, -8.9], "ωB97M(2)": [-23.5, -15.9, -10.6], "CCSD(T)": [-22.4, -15.0, -9.7]}, "notes_on_the_results": {"doubts": ["The fastest channel, Rh(cod)Cp → RhCp + cod, needs a change of spin, so its real rate may be lower by many powers of ten.", "ωB97M-V's energy of Rh(cod)Cp → RhCp + cod is 55 kJ/mol below CCSD(T)'s 396 (both electronic), so the main value is unsure."]}}, "CH3CH2I": {"fastest_at_400_°C": "CH3CH2I → C2H5 + I", "log10 of a ceiling on the calculated channels' forward rate per second at 200, 300 and 400 °C": {"ωB97M-V": [-9.1, -5.1, -2.4], "PBE0-D3(BJ)": [-9.4, -5.3, -2.5], "r²SCAN-D4": [-8.0, -4.2, -1.5], "ωB97M(2)": [-10.2, -6.0, -3.1], "CCSD(T)": [-10.0, -5.8, -3.0]}}, "H2": {"fastest_at_400_°C": "H2 → 2 H", "log10 of a ceiling on the calculated channels' forward rate per second at 200, 300 and 400 °C": {"ωB97M-V": [-39.8, -31.6, -25.8], "PBE0-D3(BJ)": [-38.0, -30.1, -24.5], "r²SCAN-D4": [-39.4, -31.3, -25.6], "ωB97M(2)": [-39.8, -31.6, -25.8], "CCSD(T)": [-40.2, -31.9, -26.1]}}}}, "simulated_growth": {"about": "Simulated every 25 °C. Growth is the metal's atoms a nm² in the last cycle, and counts from 0.15. It's unlimited, as in chemical vapour deposition, if it's over 30 or if a dose of the precursor by itself still deposits over a quarter as much after 200 to 1,900 s of it, on the shared steps, which lack any traps or routes that this cycle's add. That deposit may then still be changing, by tenfold or more. What one reactant deposits otherwise is named at about that share, and etching is a net loss of the metal. Such rates assume an endless supply of gas. Self-limited growth needn't be saturated, since the cycle may clear the residues that stop a reactant by itself. A window is where growth is self-limited, the metal's share of the deposit is within 9 at.% of the film's, the precursor doesn't go on depositing with its residues, and no foreign solid is named. One is named only if it's favoured at the end of every dose (in unlimited growth, of the precursor's), among the elements and the incomplete set of compounds, nearly all binary, that were calculated. The face also has to hold over one atom a nm² of each of its foreign elements, even if only in whole ligands, so a solid may be favoured within a window too. Of several, the one that gains most for each of its atoms is named, though another may be more stable. Where the cycles swing, and no solid passes that test in all of them, one that passes it in over half of them is named. Wherever growth passed those tests as self-limited, up to five cycles were also run with the precursor's dose 100 times as long, and likewise with that of any co-reactant with Al or Zn. The precursor's part of a deposit is its metal, and that co-reactant's is all the rest. Unless that part was then under 4.5 atoms a nm², or under 7.5 times the usual growth, whole runs followed with the dose 10 and 100 times as long, and one that swings gives its mean. A rise from one length to the next is steep if each usual dose's length adds over 0.15 atoms a nm², and over a quarter of the usual growth. Growth doesn't count as self-limited where that part passes 45 atoms a nm² (80 for the precursor on a metal, with a co-reactant of Si or B, or with one of Al or Zn where the precursor alone deposits under 0.15) with or after a steep rise, even if it then levels off. Where the hundredfold dose gave under 45, but over 13.5 and over 22.5 times the usual growth, a dose 1,000 times as long was run too, which counts only if its own rise is steep. All those runs start from the clean face, which a longer dose can poison sooner, so a rise can be missed. The amounts are given up to 400 °C, and not for the further runs. All four functionals put every checked deposition from a halide, a carbonyl or RuO4 too far uphill, by about half of its enthalpy's mean size, so a lack of growth, or etching, may be false even where they agree.", "doubt": "The precursor's carbon has no sink in the model's main runs, so any that stays shuts the face, and limits the growth by assumption. A lack of deposition by the precursor alone, or a window's upper end, is therefore no sign that it's stable. In the other limit, if its carbon can also become graphite with no barrier, which may be too easy, the precursor alone first goes on depositing at 375 °C in rev-vdW-DF2. Only bare C atoms and chains become graphite, so any other fragments can jam the face, and delay that by over 100 K. At 175 to 200 °C in r²SCAN+rVV10 the cycles don't settle, but swing, and their mean is given. Such swings need the model's uniform layer, and may not be real.", "rev-vdW-DF2": {"outcomes": {"50 to 100 °C": "no growth of Rh", "125 to 200 °C": "no growth of Rh, with solid C favoured", "225 to 275 °C": "self-limited growth, with solid C favoured", "300 to 650 °C": "self-limited growth"}, "°C": [100, 150, 200, 250, 300, 350, 400], "Rh in a cycle": [0, 0, 0.088, 0.61, 1.3, 1.4, 1.3], "Rh from the precursor alone, with no sink for its carbon": [0, 0, 0, 0, 0, 0, 0], "Rh from the precursor alone, if its residues can form solids, and its carbon graphite, with no barrier": [0, 0, 0, 0, 0, 0, 1.6], "where_the_layer_swings_from_cycle_to_cycle_so_that_the_last_ones'_mean_is_given": "175 °C", "C left in broken ligands by its first dose": [8.2, 8.2, 9.7, 18, 18, 18, 17], "at_200_°C_where_the_cycles_give_no_growth": {"left_on_each_nm2": {"I*": 5.6, "CCHCHC*": 4.0, "C*": 0.15, "CCHCHCHC*": 0.11}, "most_limiting_step": "CHCHC* → CHC* + CH*, in the dose and purge of H2. Its barrier on the bare face is 1.14 eV. Made ten times faster both ways, it raises the growth a few cycles later from 0.088 to 0.15, the most of 32 tried that pile up no residue. Over the last 20 of 200 more cycles the mean growth is 0.14 with that haste, and 0.088 without."}}, "r²SCAN+rVV10": {"outcomes": {"50 to 150 °C": "no growth of Rh", "175 °C": "no growth of Rh, with solid C favoured", "200 °C": "no growth of Rh", "225 to 650 °C": "self-limited growth"}, "°C": [100, 150, 200, 250, 300, 350, 400], "Rh in a cycle": [0, 0.0074, 0.14, 1.2, 1.4, 1.4, 1.4], "Rh from the precursor alone, with no sink for its carbon": [0, 0, 0, 0, 0, 0, 0], "Rh from the precursor alone, if its residues can form solids, and its carbon graphite, with no barrier": [0, 0, 0, 0, 0, 0, 0.73], "where_the_layer_swings_from_cycle_to_cycle_so_that_the_last_ones'_mean_is_given": "175 to 200 °C", "C left in broken ligands by its first dose": [8.3, 8.7, 10, 18, 18, 18, 18], "at_200_°C_where_the_cycles_give_no_growth": {"left_on_each_nm2": {"I*": 6.7, "CCHCHC*": 3.0, "CCHCHCHC*": 0.62, "C*": 0.19}}}, "optB88-vdW": {"outcomes": {"50 to 100 °C": "no growth of Rh", "125 to 200 °C": "no growth of Rh, with solid C favoured", "225 to 300 °C": "self-limited growth, with solid C favoured", "325 to 650 °C": "self-limited growth"}, "°C": [100, 150, 200, 250, 300, 350, 400], "Rh in a cycle": [0, 0, 0.12, 0.65, 1.2, 1.4, 1.4], "Rh from the precursor alone, with no sink for its carbon": [0, 0, 0.023, 0, 0, 0, 0], "Rh from the precursor alone, if its residues can form solids, and its carbon graphite, with no barrier": [0, 0, 0.023, 0, 0, 0.0087, 0.7], "C left in broken ligands by its first dose": [8.4, 8.6, 9.2, 18, 18, 18, 18], "at_200_°C_where_the_cycles_give_no_growth": {"left_on_each_nm2": {"I*": 6.3, "CCHCHC*": 3.2, "CCHCHCHC*": 0.58, "C*": 0.074}, "most_limiting_step": "CHCHCHC* → CHCHC* + CH*, in the dose and purge of H2. Its barrier on the bare face is 0.94 eV. Made ten times faster both ways, it raises the growth a few cycles later from 0.12 to 0.22, the most of 32 tried that pile up no residue. Over the last 20 of 200 more cycles the mean growth is 0.22 with that haste, and 0.12 without."}}, "RPBE": {"outcomes": {"50 to 650 °C": "no growth of Rh"}, "°C": [100, 150, 200, 250, 300, 350, 400], "Rh in a cycle": [0, 0, 0, 0, 0, 0, 0], "Rh from the precursor alone, with no sink for its carbon": [0, 0, 0, 0, 0, 0, 0], "Rh from the precursor alone, if its residues can form solids, and its carbon graphite, with no barrier": [0, 0, 0, 0, 0, 0, 0], "C left in broken ligands by its first dose": [0, 0, 0, 0, 0, 0, 0], "at_400_°C_where_the_cycles_give_no_growth": {"left_on_each_nm2": {"I*": 1.8, "C*": 0.84}, "most_limiting_step": "Rh(cod)(Cp)* → Rh(cyclo[CCHCHCHCH])(cod)* + H*, in the dose and purge of Rh(cod)Cp. Its barrier on the bare face is 0.65 eV. Made ten times faster both ways, it raises the growth a few cycles later from 4.8e-06 to 3.8e-05, the most of 51 tried that pile up no residue. Over the last 20 of 200 more cycles the mean growth is 4e-05 with that haste, and 4.8e-06 without."}}, "rev-vdW-DF2, if every adsorbate crowds every other": {"50 to 75 °C": "no growth of Rh", "100 to 300 °C": "no growth of Rh, with solid C favoured", "325 °C": "self-limited growth, with solid C favoured", "350 to 650 °C": "self-limited growth"}, "rev-vdW-DF2, if a metal atom can join or leave the film with one halogen, as at a kink": {"50 to 100 °C": "no growth of Rh", "125 to 200 °C": "no growth of Rh, with solid C favoured", "225 to 275 °C": "self-limited growth, with solid C favoured", "300 to 650 °C": "self-limited growth"}}, "one_simulated_cycle": {"about": "Cycle 4 of rev-vdW-DF2's simulation at 350 °C, on each nm². Only the largest amounts are given.", "doses": [{"dose": "Rh(cod)Cp", "gases_given_off_less_taken_up": {"H2(g)": 6.8, "Rh(cod)Cp(g)": -1.4}, "left_after_its_purge": {"I*": 4.3, "CCHCHC*": 2.8, "CCHCHCHC*": 1.3}}, {"dose": "CH3CH2I", "gases_given_off_less_taken_up": {"CH3CH2I(g)": -1.7, "C2H4(g)": 1.7, "H2(g)": 0.9, "I2(g)": 0.11, "HI(g)": 0.058, "I(g)": 0.0088}, "left_after_its_purge": {"I*": 5.5, "CCHCHC*": 3.1, "CCHCHCHC*": 1.1, "RhI3*": 0.075}}, {"dose": "H2", "gases_given_off_less_taken_up": {"H2(g)": -31, "CH4(g)": 17, "HI(g)": 1.4, "C2H4(g)": 0.38, "CpH(g)": 0.036}, "left_after_its_purge": {"I*": 4.3, "C*": 0.057}}]}, "simulated_window_up_to_400_°C": {"rev-vdW-DF2": "300 to 400 °C", "r²SCAN+rVV10": "225 to 400 °C", "optB88-vdW": "325 to 400 °C", "RPBE": "none", "agreement": "The functionals disagree on whether there is one.", "rev-vdW-DF2, if every adsorbate crowds every other": "350 to 400 °C", "rev-vdW-DF2, if a metal atom can join or leave the film with one halogen, as at a kink": "300 to 400 °C", "what the precursor's own deposition leaves of each window if its carbon can also become graphite with no barrier": {"rev-vdW-DF2": "300 to 350 °C", "r²SCAN+rVV10": "225 to 375 °C", "optB88-vdW": "325 to 375 °C"}, "caveat": "Within rev-vdW-DF2's window, a long dose of the precursor by itself favours solid C. It might go on decomposing on that solid, which the model can't show, so a real window may end far lower.", "solids_within_a_cycle": "At 350 °C rev-vdW-DF2 favours solid C after Rh(cod)Cp, by 1.00 eV an atom; and C after CH3CH2I, by 0.95 eV an atom. The model keeps such atoms on top, for another dose to remove, so a real film may be less pure, or that solid.", "self-limited growth, without the window's other conditions": {"rev-vdW-DF2": "225 to 400 °C", "r²SCAN+rVV10": "225 to 400 °C", "optB88-vdW": "225 to 400 °C", "RPBE": "none"}}}